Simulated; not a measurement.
{"formula": "RbTmO2", "space_group": "R-3m", "property": "infrared spectrum", "method": {"name": "r²SCAN, from the harmonic vibrations at Γ and the Born charges", "program": "our DFT code", "known_error": "In our tests of r²SCAN on 200 measured infrared and Raman lines of 41 crystals, half of the frequencies were within 1.6% and nine in ten within 7%, soft ones worst, but no intensity was compared with a measurement; none of those tests used our PAW files with 4f in the core."}, "notes": ["By symmetry, the optical modes are A1g + Eg, seen in Raman spectra alone; and 2A2u + 2Eu, seen in infrared spectra alone.", "Only a few kinds of bond are examined in naming a mode's motion, so it may also stretch others.", "The lines are at their harmonic, transverse frequencies. Stability away from Γ wasn't calculated. Intensities are areas, averaged over directions and for a mole of the formula as it's written. A relative one has the largest as 100, and is null where symmetry forbids the line. Brackets give the direction of the field that is absorbed. Only the main shares of the kinetic energy are given.", "The remaining notes are on the crystal's structure and ground state.", "Tm is calculated as trivalent, with its 4f electrons held in the core, so their moment and levels are left out. Its PAW file is pslibrary's, regenerated with an added f projector that was set by agreement with VASP.", "Tm's empty 4f level may really lie below the conduction band, and narrow the gap.", "The gap in r²SCAN is usually too narrow, unless a real 4f level lies inside it."], "structure": {"cell": {"a": 3.413, "c": 19.455}, "sites": [["Rb", "3a", 0, 0, 0], ["Tm", "3b", 0, 0, 0.5], ["O", "6c", 0, 0, 0.2244]], "relaxed_in": "r²SCAN", "starting_structure": "a measured one from the Crystallography Open Database"}, "values": {"infrared_active_lines": 4, "strongest_line_cm-1": 243, "its_intensity_km_per_mol": 1833, "total_intensity_km_per_mol": 2444, "highest_polar_longitudinal_frequency_cm-1": 509, "lines": [{"frequency_cm-1": 70, "symmetry": "Eu (⊥ c)", "relative_intensity": 0, "raman_active": false, "kinetic_energy": "Rb 70%, Tm 29%"}, {"frequency_cm-1": 149, "symmetry": "A2u (∥ c)", "relative_intensity": 5, "raman_active": false, "kinetic_energy": "Rb 69%, Tm 20%"}, {"frequency_cm-1": 243, "symmetry": "Eu (⊥ c)", "relative_intensity": 100, "raman_active": false, "kinetic_energy": "O 87%", "motion": "stretches Tm–O"}, {"frequency_cm-1": 345, "symmetry": "A2u (∥ c)", "relative_intensity": 28, "raman_active": false, "kinetic_energy": "O 78%, Tm 21%"}, {"frequency_cm-1": 374, "symmetry": "Eg", "relative_intensity": null, "raman_active": true, "kinetic_energy": "O 100%", "motion": "stretches Tm–O"}, {"frequency_cm-1": 497, "symmetry": "A1g", "relative_intensity": null, "raman_active": true, "kinetic_energy": "O 100%"}]}, "ground_state": {"method": "r²SCAN", "program": "our DFT code", "energy_above_hull_meV_per_atom": 0, "magnetic_order_without_4f_moments": "none"}, "notes_on_the_results": {"notes": ["The Born charges, as means over directions and each element's atoms, are 1.28 for Rb, 3.56 for Tm and −2.42 for O. A line's dipole needn't follow from the mean Born charges, since their principal values run from 1.07 to 1.69 for Rb and from 2.51 to 4.08 for Tm."]}, "run_times": {"this_property": ["Our DFT code, r²SCAN DFPT Γ-point phonons, permittivity and Born charges with their ground state (4 atoms, 196 k-points, 256-point k-mesh for the field's response in a reduced basis, 672-point k-mesh for the sum of the electric susceptibility): 2.7 min on 4 vCPUs (Intel Xeon)."]}}